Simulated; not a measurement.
{"formula": "SrMg2N2", "space_group": "P-3m1", "property": "point defect", "of": {"defect": "N vacancy"}, "method": {"name": "r²SCAN supercell at one k-point, searched from several starting structures in PBEsol, corrected for its size, and set against HSE06's band edges", "program": "VASP 6.6.1, with our DFT code for the band edges and the permittivity, and pydefect 0.10.1 for the correction", "known_error": "Seven anion vacancies' levels were 0.6 eV from measured ones on average; formation energies were 0.5 eV off for Schottky and Frenkel pairs, nearly all in halides, and a like calculation of neutral oxygen vacancies was 0.8 eV off."}, "notes": ["Charges from +3 to +1 were calculated, in a supercell of 60 atoms whose images lie 9.6 Å apart. There, at one mean-value k-point, away from Γ, VASP relaxed six defect structures with PBEsol, and then, with r²SCAN, the best at each charge that the defect held. A relaxation stops, often at its first step in the second functional, once it is predicted to gain under 4 meV more in the first or 8 meV in the second, and that gain is counted. One that runs out of steps may have up to 50 meV left. The size correction (after Kumagai and Oba) uses a static permittivity of 14.4 to 19.1 by axis.", "Aligned by the mean electrostatic potential, HSE06's valence-band top lies 0.55 eV below r²SCAN's, and its conduction-band bottom 0.06 eV below r²SCAN's, whose gap is 2.41 eV with the supercell's settings. Unless it is said below, a deep level stays put while those edges move, so its depth changes by that edge's shift.", "The remaining notes are on the crystal's structure and ground state.", "The gap in r²SCAN is typically 20 to 30% too narrow, by our tests."], "caution": "Some of these results are doubtful; see the notes after them.", "values": {"host_band_gap_eV": 2.91, "stable_charges": [3, 2, 1, 0], "further_charges_may_be_stable": true, "transition_levels": [{"charges": "+3/+2", "above_valence_band_eV": 0.27, "below_conduction_band_eV": 2.65}, {"charges": "+2/+1", "above_valence_band_eV": 1.11, "below_conduction_band_eV": 1.8}, {"charges": "+1/0", "above_valence_band_eV": 2.9, "below_conduction_band_eV": 0.01, "kind": "shallow donor"}], "formation_energy_with_fermi_level_at_valence_band_top_eV": {"+3": -1.61, "+2": -1.34, "+1": -0.23, "0": 2.66}, "formation_energy_with_fermi_level_in_mid_gap_eV": 1.22, "growth_for_these_energies": {"favours_the_defect": "most", "chemical_potentials_from_elements_at_0_K_eV": {"N": -1.58}, "in_equilibrium_with": ["solid Mg₃N₂ from the Materials Project", "solid Sr₂N from the Materials Project"]}, "opposite_growth": {"chemical_potentials_from_elements_at_0_K_eV": {"N": -1.03}, "in_equilibrium_with": ["N₂ gas at 1000 K and 1 bar"], "adds_to_formation_energy_eV": 0.55}, "unpaired_electrons": {"+3": 0, "+2": 1, "+1": 0}, "capture_of_a_carrier": {"charge_before": 2, "captures": "electron", "zero_phonon_line_eV": 1.8, "relaxation_energy_eV": 0.6, "mean_phonon_energy_meV": 48, "huang_rhys_factor": 12.6, "classical_barrier_to_nonradiative_capture_eV": 0.6, "emission_peak_if_radiative_eV": 1.2, "emission_width_at_300_K_eV": 0.47}}, "structure": {"cell": {"a": 3.612, "c": 6.346}, "sites": [["Sr", "1a", 0, 0, 0], ["Mg", "2d", "1/3", "2/3", 0.3694], ["N", "2d", "1/3", "2/3", 0.7195]], "relaxed_in": "r²SCAN", "starting_structure": "a calculated one from the Materials Project"}, "ground_state": {"method": "r²SCAN", "program": "our DFT code", "energy_above_hull_meV_per_atom": 0, "magnetic_order": "none"}, "notes_on_the_results": {"notes": ["The level (+1/0) is shallow: no supercell had that charge, and a hydrogen-like model with a calculated band mass of 0.24 free-electron masses binds it by roughly 0.013 eV.", "At a charge of +3, its 4 nearest Mg (at first 2.16 to 2.22 Å away) move by 0.1 to 0.4 Å outwards. At a charge of +2, with one unpaired electron, its 4 nearest Mg (at first 2.16 to 2.22 Å away) move about 0.25 Å outwards. At a charge of +1, its 4 nearest Mg (at first 2.16 to 2.22 Å away) move about 0.1 Å outwards.", "At a charge of +2 the defect can capture an electron from the conduction-band bottom, which frees 1.80 eV. The atoms then move, by 1.9 amu^½ Å in mass-weighted distance, and give 0.60 eV to phonons, so the emission peaks at 1.20 eV. Of that relaxation, 0.27 eV is the correction for the cell's size, mostly for the ions' polarisation beyond it. The motion and its forces are only those within the cell. By the forces that set off that motion, the phonons' mean energy is 48 meV, and so the Huang–Rhys factor is 13. That makes the band 0.40 eV wide at half its height in the cold, and 0.47 eV at 300 K. The two states' parabolas cross 0.60 eV up, which is the classical barrier to capture without light. Any error in HSE06's gap passes into these energies. Stiff modes rule the phonons' mean energy, so the Huang–Rhys factor is a lower bound. In our tests in GaN, this method's emission peaks were 0.15 to 0.9 eV too low.", "No run was made at a charge of 0, so a deeper state there isn't ruled out. No run was made at a negative charge, since the search stops where PBEsol shows no level of the defect's own for more electrons, so such a state isn't ruled out. That near the valence-band top, and at so high a charge, (+3/+2) may not lie in the gap at all, given the error of the correction for the cell's size. No search was made for a distortion that traps its electron on the host's atoms, and one so light is taken to stay free.", "N₂ is taken as no richer than at 1000 K and 1 bar, and all else is at 0 K. With the Fermi level less than 0.67 eV above the valence-band top its energy is below zero, so it would form until it had pushed the Fermi level back.", "The level (+3/+2) lies inside r²SCAN's own valence band, and would leave the gap if it moved with that edge to HSE06's. HSE06 often makes so wide a gap too narrow, by a few tenths of an eV or, in the widest, by over 2 eV, so levels may lie further from one edge or both than is given, and one just inside the true gap may be missed. The edges' error also passes into the formation energies of charged states, and of those with a shallow or localised carrier."]}, "run_times": {"this_property": ["Our DFT code, r²SCAN single point (5 atoms, 196 k-points): 7 s on 4 vCPUs (Intel Xeon).", "Our DFT code, HSE06 single point with band energies (5 atoms, 196 k-points, bands at 3 k-points): 18 s on 16 vCPUs (AMD EPYC).", "Our DFT code, r²SCAN single point with band energies (5 atoms, 288 k-points, bands at 4 k-points): 7 s on 4 vCPUs (Intel Xeon).", "Our DFT code, r²SCAN DFPT Γ-point phonons, permittivity and Born charges with their ground state (5 atoms, 243 k-points, further k-points of its own for the field's response): 26 s on 4 vCPUs (AMD EPYC).", "pydefect, finite-size charge corrections, 11 runs: 2 to 3 s each on 4 vCPUs, summing to 29 s.", "Its runs, timed or not, include those on the perfect crystal, and any on an element, but not those behind its hull of competing phases."]}}